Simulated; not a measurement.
{"property": "core-level binding energies and their shifts (XPS)", "surface": "bare NiSi(010), in the setting Pnma, whose b is the shortest axis", "species": "AlMeCl2 (dichloro(methyl)aluminium), after a reaction on the surface. It is split into AlCl2 (bonded to the surface's Ni and Si) and CH3 (bonded to the surface's Si). Within the adsorbate 1 Al–C bond opened.", "structure_from": "r²SCAN+rVV10 in our DFT code relaxed it, after a search with a learned potential. That search was for the whole adsorbate and met this product on the way, so other products may lie lower, and the barrier to it wasn't calculated. In that functional it lies at -2.49 eV from the clean slab and the free adsorbate.", "series": ["Core levels of the products of the adsorption of the methylaluminium chlorides on bare NiSi(010), in the setting Pnma, whose b is the shortest axis, changing the number of Cl", "Core levels of the products of the adsorption of compounds of Al on bare NiSi(010), in the setting Pnma, whose b is the shortest axis, changing the ligands", "Core levels of the products of the adsorption of AlMeCl2 on bare silicides and aluminides, changing the compound"], "slab": "The slab was cut from the bulk crystal, with 5 atomic layers. The lowest 2 are held at the bulk's places. Here its cell has 40 Ni, 40 Si, Al, C, 3 H and 2 Cl in all, on 1.13 nm², which makes 0.89 of the added species per nm². This five-layer slab takes a (1×2) distortion of up to 0.5 Å, which is calculated and not a measured one, and an adsorbate can change it. The clean face is metastable, as a rearranged form of a slab of 80 atoms lies about 0.1 eV lower in r²SCAN+rVV10.", "definition": "A binding energy is the energy that takes one electron out of that atom's core shell, with the other electrons relaxed and the nuclei held, as in the main line of an X-ray photoelectron spectrum (XPS). It counts from the Fermi level. For a shift from a gas, the clean face's work function is added. A shift is this line less the other, so that a positive one is a higher binding energy. Its initial-state part is the change in the depth of the shell's Kohn–Sham level without a hole, and its final-state part is the rest, which is negative where the hole is better screened. Satellites, multiplets and vibrations are left out.", "method": "Plane-wave PAW DFT in VASP 6.6.1, in r²SCAN, RPBE and PBEsol, all on that one structure, with a cutoff of 450 eV, real-space projectors, Gaussian smearing of 0.15 eV, a shifted 3×3 mesh, and the Coulomb kernel cut off across the vacuum. The PAW files are Ni, Si_GW, Al_GW, C, H and Cl_GW. Each energy is the difference of two self-consistent total energies, with and without the hole (ΔSCF). The hole is spherical and has no spin, and the rest of the core is frozen. The runs have no spin. The electron goes to the Fermi level. Our own classical correction, for a charge and its mirror image with the calculated dipole, takes out the repulsion of the hole's periodic images. Charges are Bader's, from critic2, and count the hole's own. They're only a rough guide to a shift, since a hole makes its atom's basin swell, and the border between two atoms of one element moves easily. So a species' gain of Bader electrons overstates what the hole draws from the slab, most of all where its atom is bonded to the surface. A bond here is a distance within about 0.4 Å of the sum of two covalent radii. For H that is 0.3 Å, so a line's fragment may be named without an H that bridges to the surface.", "scale": "The calculation gives only differences, so each functional is made to match one measured line of each element, which no shift depends on: Al 2p3/2 at 72.7 eV from the Fermi level in aluminium (as given by Preobrajenski et al., 2021); Cl 2p3/2 at 207.39 eV in HCl gas (as given by Beach, 1985); C 1s at 290.84 eV in CH4 gas (as given by Wang and Chong, 2025); Ni 2p3/2 at 852.8 eV from the Fermi level in NiAl (as given by Hsu et al., 1988); Si 2p3/2 at 107.1 eV in SiH4 gas (our estimate from the 107.3 eV that Ozaki et al., 2016 give for Si 2p, which we take for the doublet's centre).", "known_errors": "Our lab check was on faces of metals, clean and with atoms or small molecules. r²SCAN missed 19 measured shifts of the substrate's own top atoms by 0.07 eV on average, or 20% of their mean size (RPBE by 0.06 eV and PBEsol by 0.06 eV), and by 0.1 at most, and had the right sign in 15 of the 15 of 0.2 eV or more. It missed 34 binding energies by 0.20 eV on average, or 0.05% (RPBE by 0.26 eV and PBEsol by 0.27 eV), and by 0.7 at most. In a change of those from one species or surface to another it missed by 0.29 eV, or 23% of the changes' mean size. That met our own marks. It had no case like this one, with such a species on this sort of substrate, so these values' errors may be larger. The scale of Al and Ni is set in a metallic crystal, and carries over to other materials less well. On such scales r²SCAN's binding energies of gases were off from measurements by -0.1 to +0.1 eV for Sn, -1.2 to -0.3 eV for Ti, -1.1 to -0.3 eV for Cr, +0.3 to +0.4 eV for Fe and +0.2 to +0.9 eV for Co (at most 0.3%), and no other element was tested. A distance between such a line and another element's has that error too, and shifts between like compounds should be surer. On the molecules by which we chose the PAW files, r²SCAN's shifts differed on average from those of all-electron PySCF, whose whole core relaxes, by 0.15 eV for Al (6%; 6 molecules; 0.09 eV in the final-state part alone), 0.09 eV for Cl (3%; 7 molecules; 0.03 eV in the final-state part alone), 0.05 eV for C (1%; 10 molecules; 0.03 eV in the final-state part alone), 0.08 eV for Ni (8%; 3 molecules; 0.23 eV in the final-state part alone) and 0.18 eV for Si (7%; 6 molecules; 0.11 eV in the final-state part alone). In tests on Al, Cu or Ru, a line moved by 0.02 eV on average and 0.07 at most with the holes twice as far apart, at the same coverage (6 holes, in PBEsol); by 0.01 eV on average and 0.02 at most with a finer k-mesh (6 holes, in PBEsol); by 0.04 eV on average and 0.14 at most with a cutoff of 600 eV and exact projectors (6 holes, in r²SCAN). At the top of a tall species the holes' distance moved one by 0.11 eV. No thicker slab of a metal was tested. No shift of a surface species from a free molecule was checked against measurements, and such a one also has the error of the face's vacuum level. The lines are for this coverage, and include the field of the species in the other cells. In three PBEsol tests outside metals, a quarter of the coverage moved a line by 0.14 to 0.37 eV, or 14 to 27% of the species' change to the vacuum level. A line also depends on its structure: bonds 0.02 Å shorter moved one molecule's Hf 4f by 0.22 eV.", "substrate": {"about": "Its own lines are of a hole in a supercell of 96 atoms of the bulk crystal, at the slab's calculated lattice. The scales' crystals have lattices of their own, so even a pure metal's line can differ a little from the one that sets its scale.", "binding_energy_eV": {"Ni 2p3/2": {"r²SCAN": 853.74, "RPBE": 853.68, "PBEsol": 853.66}, "Si 2p3/2": {"r²SCAN": 99.57, "RPBE": 99.68, "PBEsol": 99.77}}, "clean_face's_work_function_eV": {"r²SCAN": 4.72, "RPBE": 4.54, "PBEsol": 4.73}, "work_function_with_the_species_in_r²SCAN_eV": 5.3}, "lines": [{"line": "Al 2p3/2", "atom": "Al1", "which_is": "Al in AlCl2, bonded to 2 Cl, and to 2 Si of the surface", "atoms_like_it_with_itself": 1, "bond_lengths_ang": {"Cl": [2.11, 2.23], "surface Si": [2.45, 2.53]}, "height_over_the_clean_face's_outermost_heavy_atom_ang": 1.8, "binding_energy_eV": {"r²SCAN": 73.07, "RPBE": 73.08, "PBEsol": 73.05}, "shifts": [{"from": "free AlMeCl2's Al bonded to C and 2 Cl", "eV": {"r²SCAN": -3.75, "RPBE": -3.74, "PBEsol": -3.6}, "initial-state_part_in_r²SCAN_eV": -0.47, "final-state_part_in_r²SCAN_eV": -3.28}], "in_r²SCAN": {"bader_charge_without_and_with_the_hole_e": [2.1, 1.09], "species'_gain_of_bader_electrons_with_the_hole": 1.79, "correction_for_the_hole's_images_already_included_eV": -0.01}}, {"line": "Cl 2p3/2", "atom": "Cl2", "which_is": "Cl in AlCl2, bonded to Al, and to Ni of the surface", "atoms_like_it_with_itself": 1, "bond_lengths_ang": {"Al": [2.23], "surface Ni": [2.41]}, "height_over_the_clean_face's_outermost_heavy_atom_ang": 2.4, "binding_energy_eV": {"r²SCAN": 198.54, "RPBE": 198.57, "PBEsol": 198.6}, "shifts": [{"from": "free AlMeCl2's Cl bonded to Al", "eV": {"r²SCAN": -2.64, "RPBE": -2.71, "PBEsol": -2.58}, "initial-state_part_in_r²SCAN_eV": 0.09, "final-state_part_in_r²SCAN_eV": -2.73}], "in_r²SCAN": {"bader_charge_without_and_with_the_hole_e": [-0.74, -0.09], "species'_gain_of_bader_electrons_with_the_hole": 0.52, "correction_for_the_hole's_images_already_included_eV": -0.03}}, {"line": "C 1s", "atom": "C3", "which_is": "C in CH3, bonded to 3 H, and to Si of the surface", "atoms_like_it_with_itself": 1, "bond_lengths_ang": {"H": [1.09, 1.09, 1.09], "surface Si": [1.89]}, "height_over_the_clean_face's_outermost_heavy_atom_ang": 1.9, "binding_energy_eV": {"r²SCAN": 283.2, "RPBE": 283.27, "PBEsol": 283.28}, "shifts": [{"from": "free AlMeCl2's C bonded to 3 H and Al", "eV": {"r²SCAN": -2.45, "RPBE": -2.54, "PBEsol": -2.45}, "initial-state_part_in_r²SCAN_eV": 0.06, "final-state_part_in_r²SCAN_eV": -2.51}], "in_r²SCAN": {"bader_charge_without_and_with_the_hole_e": [-0.75, -1.38], "species'_gain_of_bader_electrons_with_the_hole": 0.44, "correction_for_the_hole's_images_already_included_eV": -0.03}}, {"line": "Cl 2p3/2", "atom": "Cl4", "which_is": "Cl in AlCl2, bonded to Al", "atoms_like_it_with_itself": 1, "bond_lengths_ang": {"Al": [2.11]}, "height_over_the_clean_face's_outermost_heavy_atom_ang": 3.5, "binding_energy_eV": {"r²SCAN": 198.41, "RPBE": 198.45, "PBEsol": 198.43}, "shifts": [{"from": "free AlMeCl2's Cl bonded to Al", "eV": {"r²SCAN": -2.77, "RPBE": -2.83, "PBEsol": -2.75}, "initial-state_part_in_r²SCAN_eV": -0.65, "final-state_part_in_r²SCAN_eV": -2.12}], "in_r²SCAN": {"bader_charge_without_and_with_the_hole_e": [-0.81, -0.05], "species'_gain_of_bader_electrons_with_the_hole": 0.57, "correction_for_the_hole's_images_already_included_eV": -0.13}}, {"line": "Ni 2p3/2", "atom": "Ni5", "which_is": "surface Ni bonded to 4 Si, and to Cl of the species", "atoms_like_it_with_itself": 1, "bond_lengths_ang": {"Si": [2.21, 2.29, 2.33, 2.35], "species Cl": [2.41]}, "height_over_the_clean_face's_outermost_heavy_atom_ang": 0.1, "binding_energy_eV": {"r²SCAN": 852.76, "RPBE": 852.73, "PBEsol": 852.73}, "shifts": [{"from": "the substrate's own line", "eV": {"r²SCAN": -0.98, "RPBE": -0.95, "PBEsol": -0.93}, "initial-state_part_in_r²SCAN_eV": -0.95, "final-state_part_in_r²SCAN_eV": -0.03}], "in_r²SCAN": {"bader_charge_without_and_with_the_hole_e": [-0.35, 0.01], "correction_for_the_hole's_images_already_included_eV": 0.0}}, {"line": "Si 2p3/2", "atom": "Si6", "which_is": "surface Si bonded to 4 Ni and Si, and to C of the species", "atoms_like_it_with_itself": 1, "bond_lengths_ang": {"Ni": [2.28, 2.39, 2.43, 2.48], "Si": [2.54], "species C": [1.89]}, "height_over_the_clean_face's_outermost_heavy_atom_ang": 0.2, "binding_energy_eV": {"r²SCAN": 99.15, "RPBE": 99.25, "PBEsol": 99.37}, "shifts": [{"from": "the substrate's own line", "eV": {"r²SCAN": -0.42, "RPBE": -0.43, "PBEsol": -0.4}, "initial-state_part_in_r²SCAN_eV": -0.5, "final-state_part_in_r²SCAN_eV": 0.08}], "in_r²SCAN": {"bader_charge_without_and_with_the_hole_e": [0.99, 0.06], "correction_for_the_hole's_images_already_included_eV": 0.0}}, {"line": "Si 2p3/2", "atom": "Si7", "which_is": "surface Si bonded to 4 Ni and Si, and to Al of the species", "atoms_like_it_with_itself": 2, "bond_lengths_ang": {"Ni": [2.33, 2.39, 2.41, 2.47], "Si": [2.44], "species Al": [2.45]}, "height_over_the_clean_face's_outermost_heavy_atom_ang": 0.1, "binding_energy_eV": {"r²SCAN": 98.66, "RPBE": 98.82, "PBEsol": 98.96}, "shifts": [{"from": "the substrate's own line", "eV": {"r²SCAN": -0.91, "RPBE": -0.86, "PBEsol": -0.8}, "initial-state_part_in_r²SCAN_eV": -0.75, "final-state_part_in_r²SCAN_eV": -0.16}], "in_r²SCAN": {"bader_charge_without_and_with_the_hole_e": [-0.21, -0.85], "correction_for_the_hole's_images_already_included_eV": 0.0}}], "agreement_of_the_functionals": {"shifts_whose_sign_they_agree_on": 7, "shifts_whose_sign_they_disagree_on": 0, "their_mean_span": "0.09 eV, or 5% of the shifts' mean size"}, "clean_face's_top_atoms'_binding_energies_in_r²SCAN_eV": ["Si bonded to 4 Ni and Si, 0.0 Å deep: 98.99", "Ni bonded to 4 Si, 0.0 Å deep: 852.90", "Si bonded to 5 Ni, 0.0 Å deep: 99.49", "Ni bonded to 5 Si, 0.1 Å deep: 852.82", "Ni bonded to 6 Si, 1.4 Å deep: 853.49", "Si bonded to 6 Ni and Si, 1.7 Å deep: 99.35", "Ni bonded to 6 Si, 2.0 Å deep: 853.55"], "structure": {"about": "In Å, with z along the outward normal. The atoms with lines are numbered, and the rest of the species and the slab's nearest atoms follow.", "cell_ang": [[10.179, 0.0, 0.0], [0.0, 11.095, 0.0], [0.0, 0.0, 21.0]], "atoms": ["Al1 0.00 0.00 0.00", "Cl2 -1.00 1.93 0.52", "C3 -3.97 0.52 0.09", "Cl4 0.83 -1.03 1.65", "Ni5 -0.57 2.70 -1.72", "Si6 -3.98 1.15 -1.69", "Si7 1.21 1.20 -1.76", "H -4.83 -0.15 0.21", "H -3.07 -0.04 0.36", "H -4.08 1.35 0.79", "Si 0.39 3.61 -3.49", "Ni -5.65 2.67 -1.94", "Si -2.06 1.81 -3.21", "Si -1.30 4.93 -1.91", "Ni -5.52 0.20 -3.25", "Ni 2.05 3.43 -1.98", "Ni 2.09 -0.42 -3.31", "Ni -2.94 -0.40 -3.23", "Si 3.00 1.78 -3.31", "Ni -0.43 0.22 -3.33", "Ni -3.11 3.46 -1.97", "Si -1.33 -1.37 -1.65", "Si 3.66 -1.49 -1.97", "Si -4.64 3.67 -3.58", "Si 1.16 0.73 -5.07", "Si -3.90 0.71 -5.03", "Ni -0.52 2.23 -5.12", "Si -4.53 -2.01 -3.29"]}, "run_times": ["the ground state of a slab in VASP, in PBEsol and then RPBE and then r²SCAN (87 atoms): 1,753 s on 16 vCPUs (Intel Xeon).", "a core hole of a slab in VASP, in PBEsol and then RPBE and then r²SCAN, 7 runs (87 atoms): 1,276 to 2,167 s each on 16 vCPUs (AMD EPYC, Intel Xeon)."]}